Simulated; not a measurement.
{"formula": "La4FeSb2S10", "space_group": "Pbcm", "property": "relaxed structure and ground state", "method": {"name": "PBE+D3", "program": "dft", "in_general": "The crystal is relaxed with density functional theory in a plane-wave PAW code, using PBE+D3, with spin. That is PBE, a GGA functional, with the D3(BJ) correction for dispersion forces. DFT starts from a learned potential's guess (PET-MAD or PET-OMat) where that lies near the starting structure, and from the starting structure too where the guess goes far. A few collinear magnetic orders are tried wherever a moment survives, and the relaxation keeps the starting symmetry unless such an order lowers it. All this is at 0 K, for perfectly ordered crystals, without zero-point energy, spin–orbit coupling or a Hubbard U.", "caveats": ["The ground state's runs didn't search the filling of the open d or f shell, so a state of lower energy, perhaps with a gap, may have been missed."]}, "structure": {"cell": {"a": 14.97, "b": 7.537, "c": 13.047}, "sites": [["La", "4c", 0.1228, 0.25, 0], ["La", "4c", 0.626, 0.25, 0], ["La", "4d", 0.1901, 0.6191, 0.25], ["La", "4d", 0.4374, 0.3759, 0.25], ["Fe", "4c", 0.3764, 0.25, 0], ["Sb", "4d", 0.0354, 0.9461, 0.25], ["Sb", "4d", 0.2841, 0.0523, 0.25], ["S", "4d", 0.1249, 0.2412, 0.25], ["S", "4d", 0.3737, 0.7579, 0.25], ["S", "8e", 0.0443, 0.5814, 0.1022], ["S", "8e", 0.2061, 0.5872, 0.6022], ["S", "8e", 0.291, 0.0806, 0.6021], ["S", "8e", 0.4618, 0.0848, 0.1043]], "relaxed_in": "PBE+D3", "starting_structure": "a measured one from the Crystallography Open Database", "before_relaxation": {"space_group": "Pbcm", "cell": {"a": 15.066, "b": 7.59, "c": 13.341}, "sites": [["La", "4c", 0.1226, 0.25, 0], ["La", "4c", 0.627, 0.25, 0], ["La", "4d", 0.1897, 0.6206, 0.25], ["La", "4d", 0.4372, 0.377, 0.25], ["Fe", "4c", 0.3756, 0.25, 0], ["Sb", "4d", 0.0354, 0.9549, 0.25], ["Sb", "4d", 0.2842, 0.0488, 0.25], ["S", "4d", 0.125, 0.2397, 0.25], ["S", "4d", 0.3734, 0.7597, 0.25], ["S", "8e", 0.0436, 0.5775, 0.1047], ["S", "8e", 0.2082, 0.5843, 0.6052], ["S", "8e", 0.2897, 0.0763, 0.6024], ["S", "8e", 0.4647, 0.0863, 0.1049]]}}, "values": {"volume_Å3_per_atom": 21.65, "density_g_per_cm3": 5.3, "formation_energy_eV_per_atom": -1.512, "band_gap_eV": 0.08, "least_direct_gap_eV": 0.08, "magnetic_order": "ferromagnetic", "net_spin_moment_μB_per_formula_unit": 4.0, "largest_atomic_spin_moment_μB": 2.96}, "measured": ["Measured at an unlisted temperature: a = 15.066 Å, b = 7.590 Å and c = 13.341 Å (Zhao et al., Inorganic Chemistry, 2009; COD 4303798). The relaxed volume is 3.5% smaller. In the measured cell, the relaxed fractional coordinates put every atom within 0.07 Å of its measured place."], "notes_on_the_results": {"notes": ["Relaxed La₄FeSb₂S₁₀: space group Pbcm, 68 atoms in the primitive cell, 21.65 Å³ per atom, 5.30 g/cm³", "Neighbours: La1 and La2 have 10 S at 3.07 to 3.26 Å. La3 and La4 have 8 S at 2.88 to 3.03 Å and 1 Sb at 3.35 to 3.38 Å. Fe has 4 S at 2.24 Å [FeS₄ tetrahedron]. Sb1 and Sb2 have 8 S (4 at 2.49 to 2.85 and 4 at 3.21 to 3.37 Å) and 1 La at 3.35 to 3.38 Å. S1 has 3 Sb (1 at 2.60, 1 at 2.78 and 1 at 2.85 Å) and 3 La (1 at 3.01 and 2 at 3.26 Å). S2 has 1 Sb at 2.59 Å and 5 La at 2.94 to 3.26 Å. S3 has 1 Sb at 2.49 Å and 3 La (1 at 2.93, 1 at 3.07 and 1 at 3.11 Å). S4 has 2 Sb at 2.49 and 3.21 Å and 3 La (1 at 2.95, 1 at 3.10 and 1 at 3.13 Å). S5 has 1 Fe at 2.24 Å and 4 La at 2.88 to 3.12 Å. S6 has 1 Fe at 2.24 Å, 4 La at 2.89 to 3.15 Å and 1 Sb at 3.28 Å. The shortest La–Fe distance is 3.52 Å, Sb–Sb 3.81 Å and Fe–Sb 3.84 Å.", "Formation energy: −1.512 eV per atom, from double hcp La (space group P6_3/mmc), ferromagnetic bcc Fe (space group Im-3m), rhombohedral Sb (space group R-3m) and orthorhombic S₈ (space group Fddd).", "Magnetism: undecided, since the lowest states are too close to rank with confidence. One has opposed spins and no net moment, and the results here are for another, which is ferromagnetic, with a net moment of 4.00 μB per formula unit (μ₀M = 0.127 T). The moments within atomic spheres, whose radii are about 0.4 of each atom's shortest bond and so grow with it, are Fe 2.96, S2 0.04, S5 0.09, S6 0.09 μB.", "No state is clearly lower than this one, of those found from 16 collinear starts. On the structure relaxed from parallel spins, rougher runs with fewer k-points give the states these energies in meV per Fe, by the share of Fe–Fe pairs that are opposed: all at 5.28 Å, none at 6.52 Å and none at 11.88 Å, −0.9; all at 5.28 Å, none at 6.52 Å and all at 11.88 Å, −0.6; parallel, 0; none at 5.28 Å, none at 6.52 Å and all at 11.88 Å, +0.3. With the full k-points, and relaxed only where that promised a gain, the best other state lies 0.7 meV per Fe lower. That is within these runs' error, and here parallel spins are shown. The list leaves out further states, from +0.6 up.", "Band gap (PBE+D3): 0.08 eV, direct, at a point near k = (0, 0.34, 0). Both edges belong to the minority spin. Here k is in the reciprocal axes of the conventional cell."]}, "run_times": {"this_calculation": ["The learned potential PET-OMat, first guess at the structure, which DFT may not use (68 atoms): 11 s on 4 vCPUs (AMD EPYC).", "PBE+D3 single point, 20 runs: from 34 s (68 atoms, 24 k-points, spin-polarised, light settings) to 9.9 min (136 atoms, 30 k-points, spin-polarised) on 16 vCPUs, summing to 35 min.", "PBE+D3 relaxation (68 atoms, 45 k-points, spin-polarised, 6 steps): 2.7 min on 16 vCPUs (AMD EPYC).", "PBE+D3 single point with band energies, 3 runs (68 atoms, 60 k-points, spin-polarised): from 2.5 min (bands at 12 k-points) to 16 min (bands at 52 k-points) on 16 vCPUs (Intel Xeon), summing to 26 min.", "s-dftd3, D3 dispersion energies at several volumes (68 atoms): 1 s on 4 vCPUs (AMD EPYC).", "Together these used 17 vCPU-hours."]}}